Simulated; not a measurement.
{"formula": "LaSc2Al3", "space_group": "P4/mmm", "property": "plasma frequency and Fermi velocity", "method": {"name": "r²SCAN", "program": "The DFT code and BoltzTraP2 26.3.1", "known_error": "In our tests on 28 metals, its plasma frequencies missed the measured ones by 13% in the median and were mostly too high, most of all in the magnets Fe and FeSn, at 1.7 and 2.6 times the measured."}, "notes": ["BoltzTraP2 interpolated the bands from 371 irreducible k-points. The sums over the Fermi surface are at 300 K, without spin–orbit coupling. The plasma frequency is Drude's, unscreened. All electrons are taken to have one mean free path λ, which isn't calculated. Correlations that make electrons heavier are left out."], "structure": {"cell": {"a": 3.505, "c": 10.663}, "sites": [["La", "1a", 0, 0, 0], ["Sc", "2g", 0, 0, 0.3489], ["Al", "1d", 0.5, 0.5, 0.5], ["Al", "2h", 0.5, 0.5, 0.2039]], "relaxed_in": "r²SCAN", "starting_structure": "a calculated one from the Alexandria database"}, "values": {"plasma_frequency_eV": 3.26, "rms_fermi_velocity_1e5_m_per_s": 4.16, "resistivity_times_mean_free_path_1e-16_ohm_m2": 20.1, "lowest_plasma_frequency_eV": 2.11, "highest_plasma_frequency_eV": 3.71, "resistivity_times_mean_free_path_along_best_axis_1e-16_ohm_m2": 15.8, "resistivity_times_mean_free_path_along_worst_axis_1e-16_ohm_m2": 43.8}, "ground_state": {"method": "r²SCAN", "program": "dft", "energy_above_hull_meV_per_atom": 46, "magnetic_order": "none"}, "notes_on_the_results": {"notes": ["The plasma frequency is 3.71 eV in the ab plane and 2.11 along c, with a root mean square of 3.26. On their own k-mesh, these sums have 0.51 states per eV and atom at the Fermi level.", "The resistivity times λ is 15.8 × 10⁻¹⁶ Ω m² in the ab plane and 43.8 along c, with a harmonic mean of 20.1."]}, "run_times": {"this_property": ["r²SCAN single point with band energies, 2 runs (6 atoms, 324 k-points): 10 s (bands at 72 k-points) and 10 s (bands at 164 k-points) on 4 vCPUs (AMD EPYC).", "r²SCAN single point with band energies, 3 runs (6 atoms, 324 k-points): from 6 s (bands at 371 k-points) to 8 s (bands at 320 k-points) on 16 vCPUs (AMD EPYC), summing to 22 s.", "BoltzTraP2, band interpolation and Boltzmann transport, 3 runs (6 atoms, 5 bands): from 3 s (72 irreducible k-points) to 4 s (371 irreducible k-points) on 4 vCPUs (AMD EPYC), summing to 11 s.", "Together these used 7.9 vCPU-minutes."]}}